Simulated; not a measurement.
{"material": "amorphous Ta₇₇Ga₁₈Nb₅ oxide", "family": "optical oxide films and glasses", "design": {"base": "Ta", "second": "Nb", "second_percent": 5, "third": "Ga", "third_percent": 18, "fourth": null, "fourth_percent": 0}, "nominal_atomic_percent": {"Ga": 5.42, "Nb": 1.51, "O": 69.88, "Ta": 23.19}, "method": "One cell of this glass, which learned potentials quenched from the melt and DFT then relaxed. One cell's values scatter about the glass's. Springs kept the hot anions from pairing. So fast a quench leaves more disorder than a real glass has, and the composition may really crystallise or unmix. VASP then calculated the cells in r²SCAN+rVV10 at one k-point, without spin. A cell counts as relaxed if no force is over 0.15 eV/Å. A learned potential proposes how the ions follow a strain or a field, and directions in which it slides are pinned. That can leave one cell's modulus a fifth too high. The moduli are Voigt's averages, an upper bound. Neighbours are counted within 1.32 times the cation's usual distance to its three nearest anions, and their means are over the cations. The mean bond length averages each kind of bond's median. The formation energy is from the elements' crystals and molecules, whose runs had their own cutoff and k-meshes, with no correction. The electrons' responses are plain r²SCAN's. The spectrum is of independent electrons on a finer mesh, with the empty bands raised by HSE06's shift. Tauc's line is fitted where α is 30,000 to 200,000 per cm, and no gap is given where it ends well below the cells' lowest transitions. The index is at 633 nm, from ε∞ in a finite field, with that spectrum's dispersion.", "check_against_measurements": {"summary": "Against measurements on dense films and bulk glasses of oxides and oxynitrides, this method's mean error, and its root-mean-square error in a change, were: density 1% low and 5% (45 cases); Young's modulus 18% low and 21% (29 cases); index 1% high and 3% (34 cases); dielectric constant κ 3% low and 37% (76 cases); Tauc gap 13% low and 23% (31 cases, and 1 with no value). Over amorphous materials of all sorts, they were 1% high and 2% for 50 bond lengths, and 1% high and 13% for 53 coordination numbers. No formation energy or thermal conductivity was compared.", "properties": {"density": {"bar": "met", "least_change_taken_as_resolved": "12%"}, "Young's modulus": {"bar": "missed, with an error in a change of 21% (23% among films), against a bar of 11% and 64% for predicting no change", "least_change_taken_as_resolved": "26%"}, "refractive index": {"bar": "missed, with an error in a change of 4.1% among films, against a bar of 3.5% and 19% for predicting no change", "least_change_taken_as_resolved": "7%"}, "dielectric constant κ": {"bar": "missed, with an error in a change of 37% (45% among films), against a bar of 15% and 90% for predicting no change", "least_change_taken_as_resolved": "57%"}, "Tauc gap": {"bar": "missed, with an error in a change of 23%, against a bar of 9% and 39% for predicting no change", "least_change_taken_as_resolved": "26%"}, "mean bond length": {"bar": "missed, with an error in a change of 2.7% among films, against a bar of 2% and 22% for predicting no change", "least_change_taken_as_resolved": "4%"}, "mean coordination number": {"bar": "missed, with an error in a change of 13% (15% among films), against a bar of 10% and 69% for predicting no change", "least_change_taken_as_resolved": "17%"}}}, "atoms_in_the_cell": {"Ga": 5, "Nb": 2, "O": 70, "Ta": 23}, "density_g_per_cm3": 6.957, "youngs_modulus_gpa": 99.206, "mean_coordination": 5.633, "mean_bond_length_angstrom": 1.964, "formation_energy_ev_per_atom": -2.891, "bulk_modulus_gpa": 78.091, "shear_modulus_gpa": 38.504, "failures": [], "structure_from_the_learned_potential": {"cubic_cell_side_angstrom": 11.24, "positions_angstrom": {"Ga": [[5.904, 8.32, 9.453], [1.745, 4.523, 6.461], [5.612, 4.699, 10.733], [3.057, 10.008, 3.568], [0.05, 5.018, 9.341]], "Nb": [[8.183, 8.687, 4.711], [2.957, 9.359, 8.207]], "O": [[4.508, 2.66, 2.142], [3.334, 3.463, 4.164], [5.394, 0.56, 9.759], [8.254, 2.03, 8.915], [10.224, 9.442, 4.822], [6.606, 0.447, 7.566], [6.03, 2.991, 11.176], [0.709, 5.199, 4.994], [9.848, 4.233, 6.292], [9.047, 6.915, 5.197], [3.398, 11.185, 8.098], [5.089, 5.589, 3.532], [5.746, 3.762, 5.519], [10.611, 11.044, 2.462], [1.46, 2.755, 6.267], [6.694, 7.853, 4.142], [5.471, 7.906, 11.137], [3.063, 1.638, 10.199], [8.819, 8.904, 2.848], [10.492, 9.192, 7.485], [0.764, 11.232, 5.214], [1.422, 8.985, 3.848], [0.802, 2.238, 3.486], [0.344, 10.283, 10.175], [4.346, 9.158, 4.528], [7.446, 4.369, 7.552], [6.266, 1.628, 3.659], [0.231, 8.826, 1.129], [2.983, 6.809, 4.803], [7.378, 7.358, 8.872], [2.339, 1.045, 1.161], [2.39, 9.001, 6.478], [1.847, 5.91, 2.313], [1.448, 4.095, 10.242], [0.412, 7.477, 5.799], [0.604, 5.414, 7.656], [10.895, 7.218, 3.157], [7.544, 0.815, 0.053], [7.417, 5.3, 10.785], [5.338, 0.494, 1.185], [2.071, 3.575, 1.309], [7.834, 2.132, 6.055], [2.389, 7.438, 0.236], [9.911, 8.184, 9.967], [4.865, 2.946, 7.983], [9.416, 6.683, 7.883], [9.16, 10.792, 8.905], [9.824, 1.875, 4.388], [9.565, 4.387, 9.129], [0.328, 1.733, 9.583], [4.824, 0.915, 5.936], [7.392, 10.516, 4.819], [6.728, 3.77, 2.41], [4.561, 8.458, 8.26], [8.477, 1.883, 2.019], [3.401, 4.923, 6.977], [3.046, 0.594, 3.734], [10.337, 1.556, 7.117], [0.432, 6.233, 10.726], [3.938, 5.253, 0.088], [5.413, 6.459, 6.136], [3.446, 10.016, 1.692], [1.648, 8.318, 9.102], [1.061, 10.781, 7.609], [5.71, 5.353, 8.946], [3.599, 9.829, 10.481], [8.025, 8.879, 6.699], [11.087, 2.182, 0.904], [4.261, 7.614, 2.453], [7.19, 9.667, 9.398]], "Ta": [[7.921, 5.512, 9.034], [3.873, 0.262, 0.09], [4.816, 7.32, 4.453], [8.778, 8.774, 8.386], [0.41, 8.291, 10.59], [6.557, 2.052, 1.465], [5.29, 3.789, 3.654], [2.729, 2.213, 2.919], [10.307, 6.097, 6.294], [0.188, 1.713, 5.407], [2.139, 5.396, 0.5], [5.222, 4.786, 7.073], [10.676, 9.096, 2.864], [3.92, 8.35, 0.841], [8.861, 2.928, 7.352], [0.52, 9.458, 6.078], [10.219, 1.593, 2.503], [11.023, 0.134, 8.796], [7.377, 0.422, 9.54], [1.309, 6.704, 3.979], [6.601, 0.875, 5.303], [4.84, 1.122, 7.871], [1.453, 2.304, 11.078]]}}, "structure_relaxed_by_dft": {"cubic_cell_side_angstrom": 11.156, "positions_angstrom": {"Ga": [[5.94, 8.276, 9.515], [1.732, 4.523, 6.233], [5.635, 4.722, 10.723], [2.929, 10.172, 3.666], [0.088, 4.955, 9.157]], "Nb": [[8.027, 8.732, 4.621], [2.943, 9.163, 8.384]], "O": [[4.546, 2.835, 2.08], [3.322, 3.634, 4.121], [5.309, 0.424, 9.805], [8.137, 2.029, 8.847], [10.111, 9.477, 4.666], [6.371, 0.484, 7.627], [6.067, 3.0, 11.105], [0.532, 5.102, 4.847], [9.545, 4.231, 6.069], [8.873, 6.967, 5.084], [3.059, 11.066, 8.161], [5.215, 5.646, 3.664], [5.667, 3.695, 5.599], [10.52, 10.909, 2.312], [1.523, 2.709, 6.123], [6.467, 7.958, 4.199], [5.445, 7.859, 0.032], [3.116, 1.604, 10.131], [8.652, 8.833, 2.754], [10.549, 9.283, 7.378], [1.311, 10.896, 4.616], [1.329, 8.692, 3.737], [0.893, 2.138, 3.475], [0.842, 9.959, 9.512], [4.057, 9.117, 4.661], [7.316, 4.325, 7.552], [6.12, 1.731, 3.745], [0.185, 8.864, 0.967], [2.853, 6.574, 4.826], [7.36, 7.348, 8.776], [2.307, 1.033, 1.165], [2.253, 8.913, 6.66], [1.818, 5.748, 2.261], [1.445, 3.992, 10.08], [0.321, 7.396, 5.651], [0.522, 5.321, 7.442], [10.709, 7.065, 2.95], [7.492, 0.844, 0.111], [7.446, 5.329, 10.73], [5.289, 0.534, 1.304], [2.102, 3.529, 1.227], [7.784, 2.025, 6.036], [2.292, 7.386, 0.399], [9.95, 8.129, 9.807], [4.759, 2.941, 8.121], [9.348, 6.667, 7.761], [9.168, 10.768, 8.846], [9.956, 1.473, 4.517], [9.514, 4.319, 8.956], [0.356, 1.455, 9.558], [4.561, 0.969, 6.093], [7.149, 10.52, 4.837], [6.78, 3.802, 2.45], [4.668, 8.569, 8.252], [8.43, 1.836, 2.178], [3.302, 4.846, 7.031], [3.393, 0.811, 3.615], [10.332, 1.681, 7.156], [0.424, 6.127, 10.605], [3.933, 5.281, 0.08], [5.287, 6.438, 6.232], [3.388, 9.947, 1.787], [1.924, 7.732, 9.092], [0.803, 11.136, 6.803], [5.669, 5.414, 8.954], [3.508, 9.67, 10.507], [8.047, 8.928, 6.623], [11.009, 2.19, 0.933], [4.123, 7.524, 2.598], [7.269, 9.599, 9.417]], "Ta": [[7.889, 5.497, 8.952], [3.862, 0.223, 0.18], [4.64, 7.303, 4.594], [8.783, 8.733, 8.294], [0.545, 8.167, 10.419], [6.545, 2.083, 1.518], [5.325, 3.833, 3.697], [2.788, 2.355, 2.856], [10.123, 6.033, 6.116], [0.473, 1.398, 5.391], [2.117, 5.326, 0.421], [5.13, 4.731, 7.147], [10.527, 8.947, 2.726], [3.862, 8.263, 0.974], [8.817, 2.907, 7.282], [0.6, 9.344, 5.761], [10.204, 1.524, 2.559], [10.979, 0.049, 8.444], [7.313, 0.441, 9.501], [1.229, 6.597, 3.839], [6.356, 0.933, 5.41], [4.551, 1.115, 8.026], [1.421, 2.223, 10.971]]}}, "run_times": ["melt and quench on the learned potential PET-MAD-S 1.6 (with VASP's single points, to correct its pressure), 6 runs (99 to 100 atoms): 6,770 to 7,978 s each on 4 vCPUs (AMD EPYC).", "r²SCAN+rVV10 relaxation in VASP, 6 runs (99 to 100 atoms): 528 to 2,370 s each on 16 vCPUs (AMD EPYC, Intel Xeon).", "r²SCAN response to a field in VASP, 4 runs (99 to 100 atoms): 1,554 to 4,529 s each on 16 vCPUs (AMD EPYC).", "r²SCAN response to a field in VASP (again, by damped steps, as the Born charges had missed their sum rule) (100 atoms): 4,582 s on 16 vCPUs (AMD EPYC).", "r²SCAN+rVV10 force constants in VASP, 4 runs (99 to 100 atoms): 988 to 1,763 s each on 16 vCPUs (AMD EPYC, Intel Xeon).", "r²SCAN+rVV10 elastic constants in VASP, 6 runs (99 to 100 atoms): 1,269 to 2,173 s each on 16 vCPUs (AMD EPYC).", "HSE06 levels in VASP, 4 runs (99 to 100 atoms): 153 to 599 s each on 16 vCPUs (AMD EPYC, Intel Xeon).", "r²SCAN optical spectrum in VASP, 4 runs (99 to 100 atoms): 547 to 1,072 s each on 16 vCPUs (AMD EPYC, Intel Xeon)."]}